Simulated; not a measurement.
{"formula": "Bi10Mo3O24", "space_group": "C2", "property": "point defect", "of": {"defect": "Bi on Mo's site", "site": ["Mo", "4c", 0.1265, 0.9575, 0.9251]}, "method": {"name": "HSE06 supercell at one k-point, with the atoms held where r²SCAN left them after a search in PBEsol, and corrected for its size", "program": "VASP 6.6.1, with our DFT code for the band gap and the permittivities, and pydefect 0.10.1 for the correction", "known_error": "This sort of defect wasn't checked systematically, but donors' levels deeper than 0.1 eV were 0.3 eV from measured ones on average, and anion vacancies' 0.5 eV."}, "notes": ["This Bi has no valence electron left to give once the defect's charge is −1, so at +3 the further holes are on the host's atoms. Only the nearest neighbours are listed, so longer bonds may be left out.", "In such a compound of Bi and Mo, HSE06's gap may be too wide as well as too narrow, and the levels' depths err with it.", "The remaining notes are on the crystal's structure and ground state.", "With spin–orbit coupling a gap in r²SCAN is usually too narrow, so it needn't be nearer the real one than the gap without."], "caution": "Some of these results are doubtful; see the notes after them.", "structure": {"cell": {"a": 23.734, "b": 5.658, "c": 8.729, "beta": 95.89}, "sites": [["Bi", "4c", 0.0367, 0.0003, 0.324], ["Bi", "4c", 0.0759, 0.5, 0.5907], ["Bi", "4c", 0.1483, 0.4789, 0.2475], ["Bi", "4c", 0.1929, 0.9182, 0.5458], ["Bi", "4c", 0.2397, 0.4764, 0.8126], ["Mo", "2a", 0, 0.5169, 0], ["Mo", "4c", 0.1265, 0.9575, 0.9251], ["O", "2b", 0, 0.2047, 0.5], ["O", "2b", 0, 0.7186, 0.5], ["O", "4c", 0.0102, 0.3472, 0.8353], ["O", "4c", 0.06, 0.6987, 0.0512], ["O", "4c", 0.0757, 0.892, 0.7666], ["O", "4c", 0.1029, 0.2669, 0.405], ["O", "4c", 0.1086, 0.1364, 0.0813], ["O", "4c", 0.1084, 0.7557, 0.4247], ["O", "4c", 0.171, 0.7153, 0.9892], ["O", "4c", 0.1757, 0.1386, 0.8372], ["O", "4c", 0.1757, 0.5725, 0.6438], ["O", "4c", 0.222, 0.7493, 0.3478], ["O", "4c", 0.2231, 0.2642, 0.313]], "relaxed_in": "r²SCAN", "starting_structure": "a calculated one from the Materials Project"}, "values": {"host_band_gap_eV": 3.82, "stable_charges": null, "transition_levels": [{"charges": "+3/-1", "above_valence_band_eV": null, "below_conduction_band_eV": null}]}, "ground_state": {"method": "r²SCAN", "program": "our DFT code", "energy_above_hull_meV_per_atom": 0, "magnetic_order": "none"}, "notes_on_the_results": {"notes": ["Charges from +3 to −1 were calculated, in a supercell of 74 atoms whose images lie 10.4 Å apart. There, at one mean-value k-point, away from Γ, VASP relaxed 19 defect structures with PBEsol, and then, with r²SCAN, the best at each charge that the defect held. A relaxation stops, often at its first step in the second functional, once it is predicted to gain under 4 meV more in the first or 8 meV in the second, and that gain is counted. One that runs out of steps may have up to 50 meV left. The size correction (after Kumagai and Oba) uses a static permittivity of 24 to 39 by axis. Of two sites it is on the one that is lowest at a charge of −1, by 0.39 eV in PBEsol. Its other charges were started only there, and on another site its levels may differ.", "VASP then ran HSE06 on four of the defect's structures and on the perfect cell, with the atoms held. Those are the states that were stable in r²SCAN or might become so, and the hybrid hasn't tested any other charge. The valence-band top is the perfect cell's highest level, moved by r²SCAN's step from its k-point to the true top, and the gap of 3.8 eV is HSE06's by our DFT code. These values leave out spin–orbit coupling, which narrows the ground state's gap by 0.12 eV.", "As the Fermi level rises through the gap, the defect's charge seems to go from +3 to −1. (+3/−1) isn't settled: at a charge of 0, the search for a trapped hole found only one that has at most a quarter of its orbital on any one atom, and whose depth this method can't give. Such a carrier can still be a small polaron that one atom shares with its neighbours. By r²SCAN or r²SCAN+rVV10, with the self-interaction taken out, most that we examined had over two thirds of their orbital on seven atoms. Whatever that state's energy, the charges +1 and −1 cross 0.27 eV above the valence-band top and 3.55 eV below the conduction-band bottom, so the acceptor level is at least that deep. The charge of +3 may not be stable at all, since the state at a charge of 0 may lie lower.", "Counting from the valence-band top, the study from r²SCAN's energies, in the same gap, has (+3/−1) unsettled at 0.81 eV.", "At a charge of −1, it has 5 O at 2.02 to 2.38 Å, where Mo had 5 O at 1.78 to 2.49 Å. At a charge of +3, it has 6 O at 2.03 to 2.40 Å, where Mo had 4 O at 1.78 Å, and lies 0.4 Å off the site, and 2 O atoms have moved 0.8 Å towards the defect's site.", "At a charge of +3, HSE06 leaves a force of 0.8 eV/Å, net of any in the perfect cell, on an atom, so that state might gain up to some tenths of an eV by relaxing.", "These further numbers aren't settled. By HSE06's own states, at +3, +2, +1 and −1, (+3/−1) lies 0.70 eV above the valence-band top.", "The remaining notes are on the crystal's structure and ground state.", "The ground state's band edges weren't searched for again with spin–orbit coupling, so its gap with that may be too wide.", "Without spin–orbit coupling, a wide gap in r²SCAN of an oxide of Bi is typically within about 10% of the measured edge of absorption."]}, "run_times": {"this_property": ["Our DFT code, r²SCAN single point (37 atoms, 25 k-points): 18 s on 16 vCPUs (AMD EPYC).", "Our DFT code, HSE06 single point with band energies (37 atoms, 15 k-points, bands at 4 k-points): 6.4 min on 16 vCPUs (AMD EPYC).", "Our DFT code, r²SCAN single point with band energies (37 atoms, 36 k-points, bands at 4 k-points): 24 s on 16 vCPUs (AMD EPYC).", "Our DFT code, r²SCAN DFPT Γ-point phonons, permittivity and Born charges with their ground state (37 atoms, 25 k-points, further k-points of its own for the field's response): 4.8 min on 16 vCPUs (AMD EPYC).", "Our DFT code, r²SCAN DFPT Γ-point phonons with their ground state (37 atoms, 80 k-points): 26 min on 16 vCPUs (AMD EPYC).", "pydefect, finite-size charge corrections, 39 runs: 2 to 4 s each on 4 vCPUs (AMD EPYC), summing to 1.7 min.", "Its runs, timed or not, include those on the perfect crystal, and the semilocal search for the defect's structures."]}}